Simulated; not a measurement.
{"formula": "MnNi14Ga", "space_group": "Amm2", "property": "Bader charges", "method": {"name": "r²SCAN, with Bader's analysis of the density", "program": "our DFT code", "known_error": "In our tests on over 100 crystals, our DFT code's and VASP's mean charges of an element differed by 0.01 e in the median, and by about 0.3 e at most, in perchlorates, where our DFT code's match a calculation with all the electrons."}, "notes": ["Sites are numbered by element in the order of the structure's list, and are given only where an element's atoms differ by 0.05 e or more.", "A Bader charge is not an oxidation state: in a salt it's usually smaller, and in an alloy it also counts how the atoms share the space.", "Our own script averages the atoms' charges, and gives any maximum of the density on a bond between two like atoms of a non-metal or metalloid to those atoms.", "Electrons between the atoms, as in an electride, count as an atom's unless the density has a maximum there.", "The remaining notes are on the crystal's structure and ground state.", "r²SCAN can give a metal moments that are too large, or that the real one lacks, and can choose the wrong order."], "values": {"mean_charges_e": {"Mn": 0.63, "Ni": -0.06, "Ga": 0.28}, "charges_of_unlike_sites_e": {"Ni1": 0.01, "Ni2": 0.01, "Ni3": -0.01, "Ni4": -0.05, "Ni5": -0.2, "Ni6": -0.03, "Ni7": -0.08}, "mean_basin_volumes_Å3": {"Mn": 10.0, "Ni": 10.9, "Ga": 11.3}}, "structure": {"cell": {"a": 8.123, "b": 4.999, "c": 8.562}, "sites": [["Mn", "2a", 0, 0, 0], ["Ni", "2b", 0.5, 0, 0.1658], ["Ni", "2b", 0.5, 0, 0.665], ["Ni", "4c", 0.2508, 0, 0.3329], ["Ni", "4c", 0.2531, 0, 0.833], ["Ni", "4d", 0, 0.2499, 0.7501], ["Ni", "4e", 0.5, 0.2492, 0.414], ["Ni", "8f", 0.2536, 0.2492, 0.0836], ["Ga", "2a", 0, 0, 0.5024]], "relaxed_in": "r²SCAN", "starting_structure": "a calculated one from the Alexandria database"}, "ground_state": {"method": "r²SCAN", "program": "our DFT code", "energy_above_hull_meV_per_atom": 55, "magnetic_order": "ferromagnetic"}, "run_times": {"this_property": ["Our DFT code, r²SCAN single point with Bader charges (16 atoms, 1,200 k-points, spin-polarised): 8.8 min on 16 vCPUs (Intel Xeon)."]}}